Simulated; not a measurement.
{"formula": "SrNi2Fe(PO4)3", "space_group": "Imma", "property": "lattice thermal conductivity", "of": {"temperature_K": 600}, "method": {"name": "the phonons' Boltzmann equation with three-phonon, four-phonon and isotope scattering but none by spins, and wave-like tunnelling between branches, on forces from r²SCAN+U", "program": "The DFT code, phono3py 4.13 and FourPhonon 1.3, with our own scripts for the force constants", "known_error": "In our test of r²SCAN near 300 K on 44 crystals that are bonded in three dimensions, it lay typically 13% above single crystals' measured values and 50% above polycrystals', and one in ten was off by a factor of 2. None of those was a metal or a magnet, or held hydrogen."}, "notes": ["The crystal is taken as perfectly ordered, and any mixing of its elements on one kind of site, as in a solid solution, would usually lower the conductivity, and greatly if their masses differ widely.", "The conductivity is a mean over directions, for the perfect lattice as it is at 0 K, whether or not that survives to this temperature.", "The force constants were fitted to the forces in 20 randomly displaced supercells, with Born charges found by perturbation theory with PBEsol+U, on the crystal as relaxed in that, with a U of 3.5 eV on Fe and 6.2 eV on Ni.", "The forces are those of the antiferromagnetic state that was calculated, at 0 K. Heat that the spins carry is left out, and so is their scattering of phonons. That scattering would lower the lattice's part, above all where the spins are disordered. In our test at 300 K, MnF₂, MnO and MnTe, and NiO and Fe₂O₃ with a U, came out at 0.7 to 1.4 times their measured conductivities, but Cr₂O₃ at 3.4 times.", "The strongest bonds set the cubic forces' share, which says little of a loosely held atom.", "The carriers' medians are weighted by the heat that each mode carries, and that of the free path needn't be the product of the other two. These medians follow whichever modes still carry the heat, so more scattering can raise them.", "Branches are counted from the lowest at each wavevector.", "The phonons' mesh has 126 wavevectors, and a listed mode's share of the heat is that of all its equivalent wavevectors together. The modes nearest Γ also stand for the longer waves that the mesh misses, so their shares, and those of the lowest frequencies, depend on the mesh.", "Tunnelling between branches is in the conductivity, and is left out of the shares of the heat and of the medians.", "An element's sites are numbered in the order in which the structure lists them.", "The heat capacity and the diffusivity too are the vibrations' alone.", "Wavevectors q are in the reciprocal axes of the conventional cell.", "The remaining notes are on the crystal's structure and ground state.", "In our tests on oxides, the gap in r²SCAN with a U missed measured ones by 0.5 eV on average, and was about as often too wide as too narrow.", "r²SCAN+U can choose the wrong magnetic order, or give one to a crystal that really has none."], "values": {"conductivity_W_per_m_K": 2.7, "conductivity_by_axis_W_per_m_K": {"a": 2.4, "b": 2.6, "c": 3.2}, "isotopically_pure_conductivity_W_per_m_K": 2.7, "conductivity_in_100_nm_grains_W_per_m_K": 2.2, "conductivity_by_axis_within_one_100_nm_grain_W_per_m_K": {"a": 2.0, "b": 2.0, "c": 2.5}, "frequency_below_which_heat_is_carried_in_100_nm_grains_cm-1": {"50%": 75, "90%": 330}, "percent_of_heat_by_the_lowest_three_branches_in_100_nm_grains": 58, "lattice_thermal_diffusivity_mm2_per_s": 0.88, "isochoric_heat_capacity_MJ_per_m3_K": 3.08, "heat_carriers": {"median_free_path_nm": 19, "median_speed_km_per_s": 3.4, "median_lifetime_ps": 4.6, "percent_of_heat_capacity_that_carries_half_the_heat": 0.41}, "frequency_below_which_heat_is_carried_cm-1": {"50%": 62, "90%": 227}, "percent_of_heat_by_frequency_cm-1": {"0 to 100": 70, "100 to 200": 19, "200 to 300": 4, "300 to 400": 1, "400 to 500": 1, "500 to 600": 1, "over 600": 4}, "percent_of_heat_by_branch": {"1": 32, "2": 21, "3": 14, "4": 1, "5": 1, "6": 1, "7 to 114": 29}, "modes_that_carry_the_most_heat": [{"branch": 1, "at": "q = (0, 0, 1/7)", "equivalent_wavevectors": 2, "frequency_cm-1": 27, "speed_km_per_s": 3.6, "lifetime_ps": 55, "percent_of_heat": 6.7}, {"branch": 1, "at": "q = (0, 1/3, 0)", "equivalent_wavevectors": 2, "frequency_cm-1": 29, "speed_km_per_s": 3.4, "lifetime_ps": 45, "percent_of_heat": 6.3}, {"branch": 2, "at": "q = (0, 0, 1/7)", "equivalent_wavevectors": 2, "frequency_cm-1": 29, "speed_km_per_s": 3.9, "lifetime_ps": 28, "percent_of_heat": 4.0}, {"branch": 1, "at": "q = (1/3, 1/3, 0)", "equivalent_wavevectors": 4, "frequency_cm-1": 50, "speed_km_per_s": 3.3, "lifetime_ps": 14, "percent_of_heat": 3.8}, {"branch": 2, "at": "q = (1/3, 0, 0)", "equivalent_wavevectors": 2, "frequency_cm-1": 42, "speed_km_per_s": 3.6, "lifetime_ps": 18, "percent_of_heat": 3.7}, {"branch": 3, "at": "q = (0, 1/3, 0)", "equivalent_wavevectors": 2, "frequency_cm-1": 60, "speed_km_per_s": 6.6, "lifetime_ps": 7.1, "percent_of_heat": 3.6}, {"branch": 3, "at": "q = (0, 1/3, 1/7)", "equivalent_wavevectors": 4, "frequency_cm-1": 74, "speed_km_per_s": 5.9, "lifetime_ps": 4.4, "percent_of_heat": 3.1}, {"branch": 3, "at": "q = (1/3, 0, 0)", "equivalent_wavevectors": 2, "frequency_cm-1": 75, "speed_km_per_s": 5.9, "lifetime_ps": 4.9, "percent_of_heat": 2.8}], "heat_capacity_weighted_anharmonic_linewidth_percent_of_frequency": 3.0, "cubic_forces_at_classical_thermal_displacements_percent_of_harmonic": 19, "four_phonon_percent_of_heat_carrying_phonons_scattering": 12, "tunnelling_percent_of_conductivity": 21}, "structure": {"cell": {"a": 10.401, "b": 13.163, "c": 6.519}, "sites": [["Sr", "4e", 0, 0.25, 0.4086], ["Ni", "8g", 0.25, 0.6335, 0.25], ["Fe", "4a", 0, 0, 0], ["P", "4e", 0, 0.25, 0.9135], ["P", "8g", 0.25, 0.0714, 0.25], ["O", "8h", 0, 0.1558, 0.0505], ["O", "8i", 0.118, 0.25, 0.7682], ["O", "16j", 0.1383, 0.0066, 0.7935], ["O", "16j", 0.2112, 0.1356, 0.4339]], "relaxed_in": "r²SCAN+U (U = 2.4 eV on Ni and 2.5 eV on Fe)", "starting_structure": "a calculated one from the Materials Project"}, "ground_state": {"method": "r²SCAN+U", "program": "dft", "energy_above_hull_meV_per_atom": 0, "magnetic_order": "antiferromagnetic"}, "notes_on_the_results": {"notes": ["The conductivity would be 12% higher without four-phonon scattering, and 1% higher in the relaxation-time approximation.", "Our own correction for the longest sound waves, which phono3py's mesh samples poorly, gives 16% of the conductivity.", "The grains' walls are taken to scatter every phonon. The conductivity in grains includes 0.56 W/(m K) of tunnelling, which was calculated again with the walls' scattering added to the modes' widths. The values by axis within one grain include tunnelling.", "Tunnelling isn't calculated again for the mean values without four-phonon scattering and with one isotope of each element, but is held at 0.56 W/(m K).", "By the fitted force constants, the lowest optical mode at Γ is 88 cm⁻¹, moving the atoms mostly along b, with 87% of its kinetic energy on Sr; and the lowest mode of the waves that double the cell, at q = (1/2, 1/2, 0), is 69 cm⁻¹, moving the atoms mostly along c, with 30% of its kinetic energy on O (11% on O4), 28% on Sr, 23% on Ni and 14% on P (10% on P2). A mode can be low because its atoms are heavy, so these shares needn't show which atom is held most loosely.", "A separate calculation of its harmonic spectrum, by frozen waves, found no imaginary mode at its own wavevectors."]}, "run_times": {"this_property": ["Drawing of randomly displaced supercells: 9 s on 4 vCPUs (AMD EPYC).", "r²SCAN+U single point, 24 runs (spin-polarised): from 46 s (228 atoms, 1 k-point) to 6.9 min (380 atoms, 2 k-points) on 16 vCPUs, summing to 62 min.", "PBEsol+U single point, 2 runs (76 atoms, spin-polarised): 38 s (12 k-points) and 71 s (54 k-points) on 16 vCPUs (AMD EPYC).", "PBEsol+U relaxation (76 atoms, 12 k-points, spin-polarised, 5 steps): 28 s on 16 vCPUs (AMD EPYC).", "PBEsol+U single point with band energies, 2 runs (76 atoms, 54 k-points, spin-polarised): 62 s (bands at 14 k-points) and 1.7 min (bands at 40 k-points) on 16 vCPUs (AMD EPYC).", "PBEsol+U DFPT permittivity and Born charges with their ground state (76 atoms, 16 k-points, 16-point k-mesh for the field's response in a reduced basis, spin-polarised): 19 min on 32 vCPUs (AMD EPYC).", "phono3py and FourPhonon, phonon Boltzmann transport with three-phonon scattering and randomly sampled four-phonon processes, after a fit of force constants to given forces (38 atoms, 126 three-phonon q-points): 12 min on 16 vCPUs (AMD EPYC).", "Together these used 31 vCPU-hours."]}}